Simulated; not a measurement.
{"material": "amorphous Mg₀.₈Ti₀.₂O₀.₈₇N₀.₂₂ on GaN", "family": "amorphous insulators on GaN and silicon carbide", "design": {"channel": "GaN", "host": "Mg", "guest": "Ti", "share": 0.2, "nitrogen": 0.2}, "what": "one cell of amorphous Mg₀.₈Ti₀.₂O₀.₈₇N₀.₂₂", "formula": "Mg48Ti12N12O54", "method": "Quenched from the melt with the learned potential PET-MAD, which also gave the vibrations, and relaxed with its cell in r²SCAN (our DFT code). The gap with vibrations is from one snapshot, so its difference from the gap at rest is noisy. A gap is at Γ. It passes over one filled level for every 20 anions, and up to as many empty ones that are spread over fewer than ten atoms. The optical permittivity is from r²SCAN in VASP.", "check_against_measurements": {"summary": "Barriers for holes were compared with 18 photoemission values from three groups, mostly of simple oxides on GaN. A change of insulator within one group's values was 0.63 eV off, against 1.03 eV for predicting no change, but among the metal oxides alone it was hardly better than predicting no change. Barriers for electrons failed the same check (1.6 eV off, no better than no change), and oxynitrides, the interface's own dipole and the other properties are unchecked.", "properties": {"barrier for holes": {"bar": "missed, with an error in a change of 0.63 eV, where 0.5 was allowed and predicting no change gives 1.03", "least_change_taken_as_resolved": "0.65 eV"}}, "failed": {"barrier for electrons": "an error in a change of 1.63 eV, against a bar of 0.50 and 1.60 for predicting no change"}}, "known_limit": "Against 12 measured cases on GaN and SiC, ten of this method's conduction edges were within about 0.8 eV, as often high as low. MgO's was about 3 eV too low, and that of an oxide of Al and Ti 1.5 eV too high. So a change in the barrier for electrons between insulators was no better than predicting none.", "caveats": ["By our own rule, a cell is partly crystallised if its cations' strongest Bragg peak is over half a perfect crystal's. Glassy ones have 0.15 to 0.4 of it, and some lie between.", "The hybrid's gaps of these glasses can miss those of real films by about 2 eV either way. Silica's is 9.9 eV against a measured 8.9 (Afanas'ev and Stesmans, 2000), and MgO's barriers on GaN are 2.3 eV for holes and 0.1 for electrons, against a measured 1.2 and 2.8 (Supardan and colleagues, 2019)."], "quench_ps": 13.8, "partly_crystallised": false, "density_g_cm3": 3.002, "optical_permittivity_zz": 3.457, "gap_ev": {"r2scan": 3.139, "hse06": 4.027, "dielectric_dependent_pbe0": 5.08, "dielectric_dependent_pbe0_with_vibrations": 4.822}, "cations": {"Mg": {"anions_around": 4.542, "median_bond_angstrom": 2.052}, "Ti": {"anions_around": 4.667, "median_bond_angstrom": 1.893}}, "largest_force_left_ev_angstrom": 0.033, "structure_from_learned_potential": {"lattice_angstrom": [[11.594, 0.0, 0.0], [0.0, 11.594, 0.0], [0.0, 0.0, 11.594]], "sites_fractional": [["Mg", 0.4824, 0.1001, 0.2834], ["N", 0.0376, 0.0186, 0.1201], ["O", 0.6679, 0.7165, 0.8892], ["O", 0.8763, 0.3733, 0.9141], ["O", 0.6687, 0.1929, 0.7995], ["Mg", 0.0246, 0.6427, 0.9458], ["Ti", 0.1223, 0.9298, 0.5718], ["Mg", 0.3687, 0.5953, 0.6362], ["O", 0.8509, 0.0558, 0.721], ["Mg", 0.02, 0.6378, 0.1939], ["Mg", 0.2355, 0.2924, 0.3523], ["N", 0.3607, 0.4092, 0.3928], ["O", 0.973, 0.9811, 0.4998], ["Mg", 0.0398, 0.1468, 0.4485], ["O", 0.7086, 0.0859, 0.1731], ["Mg", 0.6694, 0.2526, 0.4368], ["Mg", 0.4671, 0.3849, 0.5394], ["N", 0.3465, 0.1502, 0.8382], ["Mg", 0.8949, 0.4528, 0.0735], ["Mg", 0.9026, 0.6363, 0.6056], ["Mg", 0.9861, 0.0023, 0.9368], ["Mg", 0.214, 0.385, 0.57], ["N", 0.0848, 0.3458, 0.4531], ["Ti", 0.4408, 0.6173, 0.1046], ["Mg", 0.9751, 0.2446, 0.9457], ["O", 0.7688, 0.6168, 0.4939], ["O", 0.4574, 0.7818, 0.059], ["Mg", 0.8231, 0.0344, 0.414], ["Mg", 0.3488, 0.3345, 0.7665], ["O", 0.5695, 0.9215, 0.276], ["Mg", 0.3024, 0.5718, 0.341], ["O", 0.6165, 1.0, 0.9507], ["Ti", 0.4878, 0.4022, 0.2968], ["O", 0.7823, 0.8648, 0.4031], ["N", 0.5397, 0.8094, 0.4945], ["O", 0.9205, 0.4914, 0.2539], ["O", 0.2778, 0.8697, 0.6619], ["Mg", 0.5613, 0.8384, 0.9267], ["Mg", 0.7669, 0.5313, 0.339], ["Ti", 0.5648, 0.9602, 0.4435], ["Ti", 0.7023, 0.6665, 0.0644], ["O", 0.8547, 0.1246, 0.9726], ["Ti", 0.1138, 0.1686, 0.1704], ["Mg", 0.7036, 0.8077, 0.2696], ["Mg", 0.7386, 0.1521, 0.6428], ["N", 0.0277, 0.7535, 0.561], ["O", 0.7762, 0.3319, 0.1312], ["O", 0.9176, 0.4649, 0.628], ["O", 0.0629, 0.9216, 0.7328], ["O", 0.2052, 0.8716, 0.4403], ["O", 0.2659, 0.4779, 0.6968], ["O", 0.175, 0.3427, 0.2072], ["Mg", 0.6163, 0.3468, 0.7492], ["Mg", 0.9432, 0.8253, 0.4242], ["O", 0.9198, 0.2145, 0.5786], ["O", 0.8422, 0.6209, 0.0292], ["O", 0.0039, 0.7989, 0.2728], ["O", 0.2606, 0.9057, 0.1937], ["Ti", 0.2286, 0.2095, 0.9237], ["N", 0.4107, 0.0287, 0.4304], ["Mg", 0.2411, 0.7453, 0.9971], ["O", 0.4827, 0.417, 0.8277], ["Mg", 0.8785, 0.3133, 0.2641], ["Mg", 0.1524, 0.7058, 0.4497], ["Mg", 0.3625, 0.8342, 0.5131], ["O", 0.4655, 0.0399, 0.1252], ["Mg", 0.5665, 0.5785, 0.823], ["Ti", 0.353, 0.8169, 0.792], ["N", 0.6721, 0.0807, 0.489], ["Mg", 0.0756, 0.7431, 0.7326], ["O", 0.5802, 0.258, 0.0049], ["O", 0.4078, 0.6636, 0.7901], ["O", 0.9916, 0.2538, 0.1188], ["O", 0.3503, 0.282, 0.6031], ["N", 0.9304, 0.6503, 0.7964], ["O", 0.0847, 0.7665, 0.0624], ["O", 0.245, 0.37, 0.92], ["Mg", 0.5246, 0.1399, 0.8915], ["O", 0.5552, 0.2517, 0.3001], ["Mg", 0.8607, 0.4838, 0.791], ["Mg", 0.4243, 0.8339, 0.2196], ["Mg", 0.7621, 0.0368, 0.8618], ["Mg", 0.0757, 0.4479, 0.3056], ["O", 0.5763, 0.565, 0.0147], ["N", 0.3101, 0.5859, 0.0334], ["O", 0.5141, 0.5436, 0.5815], ["Mg", 0.3365, 0.1209, 0.5721], ["Mg", 0.6784, 0.496, 0.5773], ["O", 0.1686, 0.1355, 0.3228], ["Mg", 0.2573, 0.9962, 0.3475], ["O", 0.704, 0.6471, 0.222], ["O", 0.4809, 0.8904, 0.7903], ["Mg", 0.9032, 0.9138, 0.6577], ["O", 0.4235, 0.6662, 0.2665], ["O", 0.8656, 0.8871, 0.8887], ["O", 0.8059, 0.3625, 0.4139], ["Mg", 0.7476, 0.2671, 0.9559], ["Mg", 0.5066, 0.6386, 0.436], ["O", 0.6987, 0.495, 0.7495], ["Mg", 0.5012, 0.403, 0.9945], ["O", 0.6238, 0.3248, 0.5812], ["N", 0.091, 0.1423, 0.8614], ["Mg", 0.8789, 0.1094, 0.1448], ["O", 0.5948, 0.4894, 0.3691], ["Ti", 0.0939, 0.8782, 0.171], ["Mg", 0.2019, 0.4467, 0.0735], ["Ti", 0.9331, 0.357, 0.5183], ["Mg", 0.2764, 0.5469, 0.8544], ["Ti", 0.6174, 0.9802, 0.1106], ["Ti", 0.8127, 0.7541, 0.8247], ["O", 0.4473, 0.4421, 0.1518], ["Mg", 0.2091, 0.0206, 0.7822], ["O", 0.1424, 0.6002, 0.3149], ["O", 0.7858, 0.7959, 0.6728], ["Mg", 0.3201, 0.9988, 0.0487], ["Mg", 0.6426, 0.244, 0.1562], ["O", 0.1745, 0.6842, 0.8521], ["O", 0.0535, 0.5249, 0.0617], ["O", 0.2409, 0.1485, 0.0756], ["Mg", 0.7051, 0.7702, 0.5299], ["O", 0.2764, 0.8973, 0.916], ["N", 0.1644, 0.0826, 0.593], ["O", 0.3187, 0.6646, 0.4886], ["O", 0.6925, 0.8353, 0.098], ["O", 0.9091, 0.1487, 0.3172], ["Mg", 0.0071, 0.126, 0.6997]]}, "structure_after_r2scan": {"lattice_angstrom": [[11.637, -0.104, -0.229], [-0.104, 11.535, -0.205], [-0.229, -0.205, 11.439]], "sites_fractional": [["Mg", 0.4791, 0.1035, 0.2926], ["N", 0.0483, 0.0195, 0.1182], ["O", 0.6697, 0.7102, 0.8773], ["O", 0.8761, 0.3673, 0.9111], ["O", 0.6698, 0.1846, 0.7873], ["Mg", 0.0373, 0.6386, 0.9476], ["Ti", 0.1197, 0.9263, 0.5695], ["Mg", 0.3593, 0.6069, 0.6395], ["O", 0.8603, 0.0458, 0.7303], ["Mg", 0.0187, 0.6378, 0.1918], ["Mg", 0.2415, 0.3008, 0.3881], ["N", 0.3714, 0.4231, 0.3785], ["O", 0.9683, 0.9748, 0.4981], ["Mg", 0.0378, 0.1423, 0.4447], ["O", 0.7137, 0.0824, 0.1721], ["Mg", 0.6628, 0.2457, 0.4401], ["Mg", 0.4444, 0.396, 0.5399], ["N", 0.3445, 0.1581, 0.8053], ["Mg", 0.8902, 0.4506, 0.0729], ["Mg", 0.9132, 0.6287, 0.6092], ["Mg", 0.9944, 0.0013, 0.9302], ["Mg", 0.1536, 0.4054, 0.5999], ["N", 0.0694, 0.3416, 0.4462], ["Ti", 0.4439, 0.6155, 0.1053], ["Mg", 0.9777, 0.2443, 0.9516], ["O", 0.7799, 0.6113, 0.4983], ["O", 0.4371, 0.7866, 0.0543], ["Mg", 0.8198, 0.0262, 0.4068], ["Mg", 0.3418, 0.3439, 0.7547], ["O", 0.5621, 0.9248, 0.279], ["Mg", 0.3017, 0.575, 0.3291], ["O", 0.6202, 0.9956, 0.9502], ["Ti", 0.4985, 0.4088, 0.2954], ["O", 0.7772, 0.8543, 0.4004], ["N", 0.5416, 0.8106, 0.4997], ["O", 0.9165, 0.4892, 0.2536], ["O", 0.2711, 0.8634, 0.6678], ["Mg", 0.5602, 0.8264, 0.9262], ["Mg", 0.7693, 0.533, 0.3365], ["Ti", 0.5625, 0.9616, 0.4504], ["Ti", 0.7044, 0.662, 0.0574], ["O", 0.8601, 0.1221, 0.9724], ["Ti", 0.1297, 0.1821, 0.1741], ["Mg", 0.6827, 0.7998, 0.2698], ["Mg", 0.754, 0.1372, 0.6451], ["N", 0.03, 0.7523, 0.5609], ["O", 0.7715, 0.3274, 0.1263], ["O", 0.9666, 0.4588, 0.6364], ["O", 0.0629, 0.923, 0.7401], ["O", 0.2052, 0.8725, 0.4407], ["O", 0.2593, 0.4905, 0.7016], ["O", 0.1873, 0.3413, 0.2153], ["Mg", 0.6178, 0.3388, 0.7359], ["Mg", 0.9363, 0.8144, 0.4207], ["O", 0.9149, 0.2139, 0.5868], ["O", 0.8451, 0.6187, 0.025], ["O", 0.0041, 0.7995, 0.2724], ["O", 0.2646, 0.9111, 0.201], ["Ti", 0.2392, 0.2123, 0.915], ["N", 0.4125, 0.0339, 0.4454], ["Mg", 0.2531, 0.7549, 0.0126], ["O", 0.4874, 0.4162, 0.8116], ["Mg", 0.8715, 0.309, 0.2653], ["Mg", 0.1529, 0.7065, 0.4468], ["Mg", 0.364, 0.8411, 0.5212], ["O", 0.4696, 0.0537, 0.1263], ["Mg", 0.569, 0.5759, 0.7868], ["Ti", 0.3458, 0.8206, 0.8046], ["N", 0.678, 0.0774, 0.4895], ["Mg", 0.0825, 0.7482, 0.738], ["O", 0.5785, 0.253, 0.989], ["O", 0.4116, 0.6713, 0.7977], ["O", 0.9963, 0.2547, 0.1293], ["O", 0.3081, 0.2991, 0.5773], ["N", 0.9391, 0.6481, 0.7965], ["O", 0.0933, 0.7619, 0.0676], ["O", 0.2518, 0.3727, 0.9156], ["Mg", 0.5246, 0.1272, 0.8721], ["O", 0.5577, 0.2539, 0.2964], ["Mg", 0.8703, 0.4772, 0.7884], ["Mg", 0.419, 0.8347, 0.2234], ["Mg", 0.7664, 0.0222, 0.8655], ["Mg", 0.0726, 0.4417, 0.2969], ["O", 0.5726, 0.5705, 0.0064], ["N", 0.3063, 0.5846, 0.0449], ["O", 0.5098, 0.5545, 0.5975], ["Mg", 0.328, 0.133, 0.5972], ["Mg", 0.6674, 0.492, 0.5574], ["O", 0.1748, 0.1412, 0.3285], ["Mg", 0.2587, 0.0024, 0.3601], ["O", 0.7062, 0.6415, 0.2156], ["O", 0.471, 0.9022, 0.8011], ["Mg", 0.9078, 0.9062, 0.6561], ["O", 0.4286, 0.6704, 0.2673], ["O", 0.869, 0.8808, 0.9016], ["O", 0.7962, 0.3617, 0.4176], ["Mg", 0.7482, 0.2584, 0.95], ["Mg", 0.4961, 0.6412, 0.4445], ["O", 0.711, 0.4841, 0.7303], ["Mg", 0.5109, 0.4033, 0.982], ["O", 0.5941, 0.3277, 0.5667], ["N", 0.0962, 0.15, 0.8624], ["Mg", 0.8877, 0.1027, 0.1446], ["O", 0.5996, 0.5062, 0.3791], ["Ti", 0.0956, 0.8811, 0.1749], ["Mg", 0.2034, 0.4437, 0.0749], ["Ti", 0.9285, 0.3519, 0.5182], ["Mg", 0.2847, 0.5559, 0.8622], ["Ti", 0.6122, 0.9809, 0.1102], ["Ti", 0.8189, 0.7476, 0.8284], ["O", 0.4655, 0.444, 0.1446], ["Mg", 0.2089, 0.0172, 0.7825], ["O", 0.1408, 0.5962, 0.3123], ["O", 0.7884, 0.7939, 0.6778], ["Mg", 0.3182, 0.0039, 0.0618], ["Mg", 0.6355, 0.2369, 0.1468], ["O", 0.1878, 0.6939, 0.8578], ["O", 0.0535, 0.5162, 0.0623], ["O", 0.2504, 0.1585, 0.0711], ["Mg", 0.7078, 0.7645, 0.5303], ["O", 0.2682, 0.9129, 0.9206], ["N", 0.1569, 0.0804, 0.5937], ["O", 0.3196, 0.669, 0.4865], ["O", 0.6734, 0.8265, 0.0957], ["O", 0.9048, 0.1447, 0.3203], ["Mg", 0.0097, 0.1225, 0.6999]]}, "run_times": ["r²SCAN and HSE06 on the channel's crystal in our DFT code (4 atoms): 11 s on 16 vCPUs (Intel Xeon).", "melt, quench and vibrations of the glass with PET-MAD, 6 runs (126 atoms): 1,205 to 3,466 s each on 4 vCPUs (AMD EPYC, Intel Xeon).", "r²SCAN relaxation of the glass in our DFT code, 6 runs (126 atoms): 212 to 1,013 s each on 16 vCPUs (AMD EPYC, Intel Xeon).", "levels of the glass in our DFT code, once with HSE06 and twice with dielectric-dependent PBE0, 6 runs (126 atoms): 487 to 698 s each on 16 vCPUs (AMD EPYC, Intel Xeon).", "melt and quench of the insulator on the channel with PET-MAD, 10 runs (312 atoms): 672 to 2,044 s each on 16 vCPUs (AMD EPYC, Intel Xeon).", "r²SCAN relaxation of the stack in our DFT code, 10 runs (402 atoms): 300 to 1,123 s each on 16 vCPUs (AMD EPYC, Intel Xeon)."]}